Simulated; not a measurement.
{"formula": "Ba3Hf2S7", "space_group": "Cmmm", "property": "one free layer's structure and bands, and the energy to peel it off the crystal", "method": {"name": "r²SCAN+rVV10, with HSE06 for the gap that is marked so", "program": "dft", "known_error": "In our tests its exfoliation energies lay within the wide scatter of measurements for three crystals and 35% under the one measurement for a fourth, the gaps of 11 monolayers were on average a fifth narrower than tunnelling spectra give on a substrate (which itself narrows them), and the ionisation energies of three dichalcogenides were within 0.15 eV of the usual values on a substrate, so that with the narrow gaps their affinities came out 0.4 to 0.6 eV too large, while wide-gap BN's ionisation energy was 1.5 eV too small. Those tests were all without HSE06."}, "notes": ["The layer's other figures leave out spin–orbit coupling.", "The shortest contact between the crystal's layers is S–S.", "The layer was relaxed with about 14 Å of vacuum between its images, keeping its symmetry, and wasn't tested for distortions or unstable vibrations. Its cell is converged to about 0.3% by its stress, with any steps made between relaxations in fixed cells.", "The space group and the ground state are the bulk crystal's, as are the sizes of the errors in the later notes, though their warnings about the method hold for the layer too."], "caution": "Some of these results are doubtful; see the notes after them.", "structure": {"free_layer": {"layer_group_in_its_standard_setting": "p4/mmm", "cell": {"a": 4.926, "b": 4.926, "gamma": 90.0}, "columns": ["element", "x", "y", "height_Å"], "atoms": [["Ba", 0.0, 0.0, -4.595], ["Ba", 0.0, 0.0, 0.0], ["Ba", 0.0, 0.0, 4.595], ["Hf", 0.5, 0.5, -2.591], ["Hf", 0.5, 0.5, 2.591], ["S", 0.5, 0.5, -5.071], ["S", 0.0, 0.5, -2.458], ["S", 0.5, 0.0, -2.458], ["S", 0.5, 0.5, 0.0], ["S", 0.0, 0.5, 2.458], ["S", 0.5, 0.0, 2.458], ["S", 0.5, 0.5, 5.071]], "relaxed_in": "r²SCAN+rVV10"}, "bulk_crystal": {"cell": {"a": 5.012, "b": 25.292, "c": 4.871}, "sites": [["Ba", "2a", 0, 0, 0], ["Ba", "4i", 0, 0.1821, 0], ["Hf", "4j", 0, 0.3982, 0.5], ["S", "2c", 0.5, 0, 0.5], ["S", "4i", 0, 0.4015, 0], ["S", "4j", 0, 0.0959, 0.5], ["S", "4j", 0, 0.3001, 0.5]], "relaxed_in": "r²SCAN+rVV10", "starting_structure": "a calculated one from the Alexandria database"}}, "values": {"exfoliation_energy_meV_per_Å2": 23.6, "exfoliation_energy_meV_per_atom": 48, "exfoliation_energy_from_a_better_stacking_meV_per_Å2": 55.4, "layer_band_gap_eV": 1.02, "layer_gap_is_direct": false, "layer_least_direct_gap_eV": 1.22, "layer_valence_top_at": "X", "layer_conduction_bottom_at": "Γ", "layer_band_gap_hse06_eV": 1.51, "layer_band_gap_with_spin_orbit_eV": 1.02, "layer_ionisation_energy_eV": 4.59, "layer_electron_affinity_eV": 3.56, "layer_magnetic_order": "none", "layer_thickness_between_outermost_nuclei_Å": 10.14, "layer_strain_when_freed_percent": {"least": -1.7, "greatest": 1.2}, "layer_spacing_in_the_crystal_Å": 12.65, "shortest_contact_between_layers_Å": 3.56}, "ground_state": {"method": "r²SCAN+rVV10", "program": "dft", "energy_above_hull_meV_per_atom": 75, "magnetic_order": "none"}, "notes_on_the_results": {"notes": ["By an estimate from runs of rigid layers, the crystal would gain 31.8 meV/Å² by sliding its layers to another stacking.", "Where the edges lie is less sure than the gap, since other valleys may come close.", "In HSE06, by the DFT code, at the same positions and without spin–orbit coupling, the layer's gap is 1.51 eV, indirect by 0.20 eV. The crystal's gap in HSE06 is 1.41 eV.", "In the DFT code's r²SCAN+rVV10, the layer's gap is 1.02 eV with spin–orbit coupling and 1.02 eV without.", "The remaining notes are on the crystal's structure and ground state.", "Another structure of this formula, one built by analogy with a form of Ba₃Zr₂S₇, in space group I4/mmm, lies 70 meV per atom below the crystal.", "At its size, the gap in r²SCAN+rVV10 is typically 20 to 40% too narrow, by our tests, and can be under half the real one."]}, "run_times": {"this_property": ["r²SCAN+rVV10 single point, 12 runs (12 atoms): from 12 s (25 k-points, cell with vacuum) to 37 s (126 k-points) on 4 vCPUs (AMD EPYC), summing to 4.6 min.", "r²SCAN+rVV10 single point, 26 runs (12 atoms, 126 k-points): 6 to 20 s each on 16 vCPUs (AMD EPYC), summing to 4.9 min.", "r²SCAN+rVV10 relaxation in a fixed cell, 4 runs (12 atoms, 42 k-points, cell with vacuum): from 10 s (4 steps) to 14 s (5 steps) on 16 vCPUs (AMD EPYC), summing to 49 s.", "r²SCAN+rVV10 single point with band energies, 4 runs (12 atoms, 25 k-points, cell with vacuum): from 8 s (bands at 24 k-points) to 14 s (bands at 39 k-points) on 16 vCPUs (AMD EPYC), summing to 43 s.", "HSE06 single point with band energies (12 atoms, 36 k-points, bands at 2 k-points): 33 s on 32 vCPUs (Intel Xeon).", "HSE06 single point with band energies (12 atoms, 60 k-points, bands at 2 k-points): 32 s on 16 vCPUs (AMD EPYC).", "r²SCAN+rVV10+SOC single point with band energies (12 atoms, 16 k-points, bands at 10 k-points, cell with vacuum): 13 s on 16 vCPUs (AMD EPYC).", "Together these used 2.5 vCPU-hours."]}}